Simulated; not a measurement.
{"step": "HCOOH* → HCOO* + H*", "covered_by": "C2H5*, 5 in the cell, or 4.9 a nm²", "face": "Ru(0001)", "about": "Part of a network of reactions for the thermal atomic layer deposition of Ru on itself. The slab was cut from the crystal at rev-vdW-DF2's lattice (a = 2.711, c = 4.276 Å), and is 6.4 Å thick, with its lowest 50% of atoms held. In rev-vdW-DF2's tests of this slab with Cl, CO and an adatom, a finer k-mesh than the energies' moved an energy of adsorption by up to 0.01 eV (0.5%), a wider cell (where the site was the same) by 0.01 eV (0.6%), and more held layers by 0.07 eV (3.3%), where the percentages are of those energies' mean size.", "method": "Plane-wave PAW DFT in our DFT code. rev-vdW-DF2 made the structures and vibrations, from starts that learned potentials proposed, and r²SCAN+rVV10, optB88-vdW and RPBE are single points on those structures. optB88-vdW is close kin to rev-vdW-DF2, so their agreement shows little. RPBE has no dispersion, so it binds large fragments too weakly, to the slab and to each other. A star marks what is adsorbed. Energies are electronic, with no zero-point energy unless they say so. PET-MAD ran with D3 dispersion. The slab is Ru64, with its lowest 32 atoms held, in a cell of 1.02 nm² by 25 Å, with a dipole correction. Its k-mesh is 2×2 shifted for structures and 3×3 shifted for energies, which are extrapolated from a Gaussian smearing of 0.2 eV. Each energy had a search for lower electronic states. rev-vdW-DF2's also tested for a magnet, and the other methods have spin only where it found one. In a bond or a structure the slab's atoms are marked (s) and the layer's (l), and z is from the slab's highest atom under the layer alone. Atoms count as bonded within 1.22 times the sum of their covalent radii plus 0.1 Å, and hollows of different stacking aren't told apart. Wavenumbers are with the slab held still, so by the reduced mass the stretch of a bond to one of its atoms is too low, by up to about half where that atom is much the lighter. The layer is held still too, so the stretch of a heavy atom's bond to one of its light atoms can be several times too low. The layer's copies are spectators, and whatever the equation names is added to them. Every structure has that same count, which stay whole on the slab but are arranged anew, and its energy is taken against the layer alone, as its own search arranged it, which needn't be the lowest way. What is added can squeeze the spectators into the rest of a small cell, which can cost more than on a wide face at this coverage. Only a metal atom that is added, bare or in a complex, may bond to spectators, and not if one of its ligands is their like. Any other bond to one counts as another species, and so as another step. Whether such a layer would form, or last at a process's temperature, isn't tested here. Each reactant and product is at its lowest found, in a cell of its own with the whole layer.", "the_layer_alone_in_rev-vdW-DF2": {"copies_by_their_bonds": {"C to 3 Ru; H to 1 Ru": 2, "C to 2 Ru": 1, "C to 3 Ru; H to 1 Ru (×2)": 1, "C to 1 Ru": 1}}, "search": "The learned potential PET-MAD began 18 scans and 40 guesses with the bonds half made, tried tops in 112 further arrangements of the spectators, and refined the lowest. DFT tried 3 of its lowest paths, and a lower one may exist. Moves between sites, of the spectators too, are taken to be faster than the step.", "known_errors": ["Against 15 barriers of small molecules on Ru, Rh, Ir and NiAl, derived from measurements (three are those of functionals that match molecular beams, one of them RPBE), the mean absolute error was 0.41 eV (46% of the mean size) in rev-vdW-DF2, 0.50 (55%) in r²SCAN+rVV10, 0.35 (39%) in optB88-vdW and 0.16 (18%) in RPBE. On average rev-vdW-DF2 put the 7 from the gas 0.56 eV (77%) too low, the 5 splittings on the surface 0.29 eV (31%) too low and the 3 recombinations 0.28 eV (22%) too high. In rev-vdW-DF2, 29 differences between them of over 0.2 eV (0.87 on average) were 58% off, and 86% had the right sign. So rev-vdW-DF2 missed our pass mark (0.2 eV and 25%, with differences under 50% off and 85% right in sign). RPBE met it. Trends between faces are barely tested. No measured case had a halogen, a precursor or a large ligand, or was on Mo or a silicide.", "That check is of clean faces. Among spectators only two values were checked, water's binding among O on Ru and CO's barrier to burning among O on Rh (with 0.44 of a layer, against the measured 0.5), and the mean absolute error was 0.18 eV (20% of the mean size) in rev-vdW-DF2, 0.33 (37%) in r²SCAN+rVV10, 0.18 (21%) in optB88-vdW and 0.27 (30%) in RPBE. These are too few for a pass.", "A lower arrangement may exist. A fragment that is no step's reactant has seldom had such a start.", "Of 161 random states and tops on covered faces, a search twice as long from another seed found one lower by over 0.1 eV for 29 (18%), by 1.12 eV at most, and only a higher one for 25. It found one for 1 of the 2 that had none.", "In 14 random cases with no spin in the narrower cells, VASP's r²SCAN+rVV10 gave the saddles' heights over their two ends within 0.008 eV of this program's on average (1.0% of their mean size), and 0.04 eV at worst."], "outcome": "The top is a saddle that was converged on DFT's forces, with a negative curvature along its mode. DFT relaxations from its two sides gave the structures before and after it. Those could stop at 0.05 eV/Å, so either may be a shelf and no true minimum.", "top_above_the_reactants_eV": {"covered": {"rev-vdW-DF2": 0.29, "r²SCAN+rVV10": 0.25, "optB88-vdW": 0.27, "RPBE": 0.52, "range": "0.27 eV, 81% of their mean size (0.04 eV without RPBE)"}, "clean": {"rev-vdW-DF2": 0.31, "r²SCAN+rVV10": 0.32, "optB88-vdW": 0.33, "RPBE": 0.39}}, "top_above_the_free_molecule_eV": {"covered": {"rev-vdW-DF2": -0.4, "r²SCAN+rVV10": -0.63, "optB88-vdW": -0.46, "RPBE": 0.85, "range": "1.48 eV, 253% of their mean size (0.23 eV without RPBE)", "signs": "differ, but only by RPBE's"}, "clean": {"rev-vdW-DF2": -0.53, "r²SCAN+rVV10": -0.7, "optB88-vdW": -0.54, "RPBE": 0.2}}, "top_above_the_products_eV": {"covered": {"rev-vdW-DF2": 1.59, "r²SCAN+rVV10": 1.73, "optB88-vdW": 1.57, "RPBE": 1.6, "range": "0.16 eV, 10% of their mean size (0.16 eV without RPBE)"}, "clean": {"rev-vdW-DF2": 1.39, "r²SCAN+rVV10": 1.55, "optB88-vdW": 1.39, "RPBE": 1.24}}, "reaction_energy_eV": {"covered": {"rev-vdW-DF2": -1.3, "r²SCAN+rVV10": -1.48, "optB88-vdW": -1.3, "RPBE": -1.08, "range": "0.40 eV, 31% of their mean size (0.18 eV without RPBE)", "signs": "agree"}, "clean": {"rev-vdW-DF2": -1.07, "r²SCAN+rVV10": -1.23, "optB88-vdW": -1.06, "RPBE": -0.86}}, "rise_of_the_top_from_the_clean_face_eV": {"rev-vdW-DF2": 0.12, "r²SCAN+rVV10": 0.07, "optB88-vdW": 0.07, "RPBE": 0.65, "range": "0.58 eV, 255% of their mean size (0.05 eV without RPBE)", "signs": "agree"}, "rates": {"about": "By transition-state theory, at kT/h over the highest in free energy of the top and the two sides, with no tunnelling, diffusion or count of equivalent paths. Where two fragments meet, a constant is per site, and is to be multiplied by both coverages. The adsorbate's atoms vibrate harmonically on a rigid slab, with imaginary modes and those under 50 cm⁻¹ raised to that, which understates the entropy of what is loosely bound. They leave out the layer's own vibrations and the entropy of its arrangements.", "°C": [200, 300, 400], "forward": {"rev-vdW-DF2_zero_point_change_to_the_top_eV": -0.15, "rev-vdW-DF2_prefactor_over_the_top_at_300_°C_per_s": "5.3e+12", "log10_rate_constant_per_s": {"rev-vdW-DF2": [11.2, 11.5, 11.8], "r²SCAN+rVV10": [11.5, 11.8, 12.0], "optB88-vdW": [11.4, 11.7, 11.9], "RPBE": [8.7, 9.5, 10.0], "range": [2.8, 2.3, 2.0], "range_without_RPBE": [0.3, 0.3, 0.2]}}, "backward": {"rev-vdW-DF2_zero_point_change_to_the_top_eV": -0.09, "rev-vdW-DF2_prefactor_over_the_top_at_300_°C_per_s": "3.2e+13", "log10_rate_constant_per_s": {"rev-vdW-DF2": [-2.5, 0.4, 2.4], "r²SCAN+rVV10": [-4.0, -0.9, 1.3], "optB88-vdW": [-2.3, 0.5, 2.5], "RPBE": [-2.6, 0.3, 2.3], "range": [1.7, 1.4, 1.2], "range_without_RPBE": [1.7, 1.4, 1.2]}}, "from_the_gas": {"about": "Of an ideal gas that is trapped at every collision, and then either leaves or takes this step, on 15 sites a nm². It assumes a free way to where the path begins, which may be a ready hole in the layer, so the real chance may be orders of magnitude lower.", "collisions_per_site_and_s_at_10_Pa": [12000.0, 11000.0, 10000.0], "log10_chance_per_collision_if_the_way_in_is_free": {"rev-vdW-DF2": [0.0, -0.1, -0.3], "r²SCAN+rVV10": [0.0, 0.0, 0.0], "optB88-vdW": [0.0, 0.0, -0.1], "RPBE": [-11.8, -10.4, -9.3], "range": [11.8, 10.4, 9.3], "range_without_RPBE": [0.0, 0.1, 0.3]}}}, "in_rev-vdW-DF2": {"apart": {"HCOOH*": "O to 1 Ru", "H*": "H to 3 Ru", "HCOO*": "O to 1 Ru (×2)"}, "along_the_path": {"before": {"eV_against_the_top_on_the_structures_mesh": -0.12, "parting_O4–H5_Å": 1.04, "bonded": "O to 1 Ru"}, "top": {"eV_against_the_top_on_the_structures_mesh": 0.0, "parting_O4–H5_Å": 1.3, "bonded": "O to 1 Ru; H to 1 Ru"}, "after": {"eV_against_the_top_on_the_structures_mesh": -0.77, "parting_O4–H5_Å": 2.19, "bonded": "O to 1 Ru (×2); H to 3 Ru"}}, "at_the_top": {"bonds_to_the_slab_Å": {"O1–Ru(s)": [2.16], "H5–Ru(s)": [1.98]}, "own_bonds_Å": {"O1–C2": 1.26, "C2–H3": 1.11, "C2–O4": 1.27}, "bader_charge_e": -0.39, "bader_charges_e": {"O1": -1.14, "C2": 1.57, "H3": 0.05, "O4": -1.08, "H5": 0.21}, "work_function_eV": {"the_layer_alone": 3.69, "with_it": 3.59}, "wavenumbers_cm-1": "1079i 104 115 137 203 277 306 685 711 954 961 1291 1332 1567 2892", "to_the_nearest_spectators_Å": ["H5–H(l) 2.16", "O1–H(l) 2.38", "O1–H(l) 2.41"], "structure_Å": "O1 0.00 0.00 2.14; C2 -0.70 -0.60 2.99; H3 -0.37 -0.54 4.05; O4 -1.76 -1.28 2.77; H5 -1.99 -1.22 1.49; Ru(s) -0.27 -0.03 -0.01; Ru(s) -1.65 -2.38 -0.07; H(l) -3.35 0.40 1.95; H(l) 1.70 1.41 3.03; H(l) 2.20 -0.95 2.39"}}, "notes": ["In RPBE the reactant lies above the free molecule at this structure, so barriers and rates from that state mean little there."], "doubts": ["The barrier to getting through the layer from the gas has no estimate here, and may be what limits this step."], "run_times": ["a search for a fragment's layers with the learned potential PET-MAD (141 atoms): 2,943 s on 16 vCPUs (AMD EPYC).", "anneals by molecular dynamics, and relaxations with a learned potential, and not DFT (99 atoms): 108 s on one shared H100.", "relaxations with a learned potential, and not DFT (99 atoms): 2 s on one shared H100.", "rev-vdW-DF2 relaxation of a slab in our DFT code, 5 runs (99 atoms): 84 to 169 s each on 16 vCPUs (AMD EPYC, Intel Xeon).", "rev-vdW-DF2 single point on a slab in our DFT code, with a search for lower electronic states, 3 runs (99 to 104 atoms): 53 to 383 s each on 16 vCPUs (AMD EPYC, Intel Xeon).", "a search for a fragment's poses with the learned potential PET-MAD (69 atoms): 489 s on 16 vCPUs (AMD EPYC).", "a search for a step's saddles with the learned potential PET-MAD, 2 runs (69 to 104 atoms): 1,096 to 1,134 s each on 16 vCPUs (AMD EPYC).", "a search for a fragment's poses among spectators with the learned potential PET-MAD (104 atoms): 415 s on 16 vCPUs (AMD EPYC).", "rev-vdW-DF2 search for a saddle and its ends in our DFT code, with the learned potential PET-MAD choosing the steps (104 atoms): 1,184 s on 16 vCPUs (Intel Xeon).", "r²SCAN+rVV10 single point on a slab in our DFT code, with a search for lower electronic states, 2 runs (99 to 104 atoms): 129 to 169 s each on 16 vCPUs (AMD EPYC).", "optB88-vdW single point on a slab in our DFT code, with a search for lower electronic states, 2 runs (99 to 104 atoms): 46 to 111 s each on 16 vCPUs (AMD EPYC, Intel Xeon).", "RPBE single point on a slab in our DFT code, with a search for lower electronic states, 2 runs (99 to 104 atoms): 39 to 131 s each on 16 vCPUs (AMD EPYC, Intel Xeon).", "rev-vdW-DF2 force constants of an adsorbate by finite differences in our DFT code (104 atoms): 1,282 s on 16 vCPUs (Intel Xeon)."]}